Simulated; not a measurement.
{"subject": "Diffusion of one Ir adatom on Ir(111) with W in a quarter of its top layer", "series": ["Ir adatoms on Ir(111), with a solute in a quarter of its top layer, in which the solute changes"], "substrate": "The cell has Ir₆₀W₄ and one adatom, in 10.84 × 10.84 Å at 60°, and is 22.1 Å high. It was cut from the fcc crystal (a = 3.834 Å in r²SCAN+rVV10), with close-packed rows along x, and its lowest 32 atoms are held. The added element's arrangement is a chosen model, p(2×2), and wasn't compared with others, such as mixed, clustered or misfitted ones. The clean slab was relaxed in each semilocal method, also from one random shake, which found nothing lower by over 0.02 eV. No other reconstruction was tried, whatever the real face does.", "method": {"r²SCAN+rVV10": "Plane-wave PAW in the DFT code, with a cutoff of 570 eV (the middle of a smooth one), 3 × 3 k-points centred on Γ, Gaussian smearing of 0.15 eV extrapolated to zero, and a dipole correction. Spin is collinear, with a free moment. Each site and saddle is converged to 0.03 eV/Å on DFT's own forces, and each saddle's DFT curvature along its path is negative or nearly zero, unless a doubt says otherwise. Forces had an SCF tolerance of 1e-6 eV an atom, which is looser than the default. Each energy had the default, and the program's search for lower electronic states.", "PBEsol": "Converged in the same way at its own lattice constant (-0.1%), with a cutoff of 420 eV. Its points began at r²SCAN+rVV10's, and it had no search of its own for other sites or paths.", "RPBE": "Converged in the same way at its own lattice constant (+1.4%), with a cutoff of 420 eV. Its points began at r²SCAN+rVV10's, and it had no search of its own for other sites or paths.", "search": "The learned potential PET-MAD-S v1.6.0 and then PET-OMAD-S v1.0.0, corrected to this case's 18 r²SCAN+rVV10 points, proposed the structures. From 12 unlike places it found 4 sites and traced 6 paths between sites, and 6 exchanges with one surface atom, of which DFT followed the lowest if it came within about 0.6 eV of the hops. Every energy here is DFT's, but which sites a saddle joins, and the stability of each point in other directions, rest on that corrected potential. An exchange that DFT didn't follow can still end far below the adatom's lowest site.", "left_out": "The energies have no zero-point or thermal part, and no spin–orbit coupling. The cell is neutral, and the surface has no defects but those named."}, "known_errors": ["No measurement on a strained, capped, alloyed or partly covered metal was compared. Against 87 measured barriers on flat faces, mostly of metals, r²SCAN+rVV10's median error is 26% (0.08 eV), more often too high than too low, which misses our mark of 20%. Between cases that share an adatom or a substrate and differ by over 0.1 eV, it has the right order in 169 of 186 pairs, with a mean error of 47% of the mean difference. The measurements have errors too, and those of different laboratories sometimes differ severalfold. On the 67 that all three have, the median errors are 25% in r²SCAN+rVV10, 26% in PBEsol and 19% in RPBE.", "Against 26 measured adsorption energies of metal atoms, nearly all on metals, r²SCAN+rVV10's median error is 26% (0.53 eV; always guessing the measured median gives 15%), and it binds too strongly in 21. That misses our mark of 10%.", "A harder search from other starts, begun on another potential, was made for 24 random cases of this sort. It changed none of 31 barriers by over 0.03 eV, and 2 more had a value in only one of the searches. Rearranged structures are only met by chance, and it met one over 0.1 eV below the usual search's lowest in 1 of those cases. In one its lowest site was 1.6 eV (20%) higher.", "In 15 random cases on flat metals, two more layers with a finer k-mesh and more vacuum changed barriers by a mean of 0.01 eV (2% of their mean size) and at most 0.03 eV, and adsorption energies by a mean of 0.04 eV (1% or less of their mean size) and at most 0.14 eV. In 1 case the larger cell gave no barrier. In one more the two cells' lowest sites were unlike structures, 2.8 eV apart.", "In 11 random cases on flat metals, a wider cell changed barriers by a mean of 0.01 eV (3% of their mean size) and at most 0.07 eV, and adsorption energies by a mean of 0.04 eV (1% of their mean size) and at most 0.11 eV. In one more the two cells' lowest sites were unlike structures, 1.1 eV apart."], "meanings": "An adsorption energy is from the clean slab and the free atom, and is negative where the atom binds. A barrier for hopping is the highest saddle on the lowest route that was found from the adatom's lowest site to a copy of it, less that site's energy. A structure counts as rearranged, and not as a site, if an atom of the slab has left its place, or if the adatom lies over 2 Å below where it would touch the slab from above (by covalent radii).", "doubts": ["Some of these results are doubtful; see the notes after them."], "energies_eV": {"barrier for hopping, in the easiest direction": {"r²SCAN+rVV10": 1.0, "PBEsol": 1.038, "RPBE": 1.011}, "adsorption energy": {"r²SCAN+rVV10": -6.207, "PBEsol": -6.911, "RPBE": -5.533}}, "agreement_between_methods": ["The barrier for hopping spans 0.038 eV among these 3 methods, or 4% of their mean size.", "The adsorption energy spans 1.378 eV among these 3 methods, or 22% of their mean size.", "They agree on the sign of each energy that more than one of them gives."], "rates_per_second": {"about": "At 25, 100, 250 and 400 °C, for crossing one copy of that saddle from the site that its barrier counts from, by transition-state theory with no tunnelling or recrossing. Every method takes r²SCAN+rVV10's prefactors, which treat the adatom alone, on a held slab, as a quantum harmonic oscillator. The prefactors haven't been checked against measurements, and an error of 0.1 eV in a barrier changes a rate 49-fold at 25 °C and 5.6-fold at 400 °C.", "hopping, in the easiest direction": {"prefactor": "2.9e12, 2.9e12, 2.9e12, 2.9e12 (from vibrations of 2.6, 2.9 and 5.3 THz at the site, and 2.8 and 4.9 THz across the saddle)", "r²SCAN+rVV10": "3.7e-5, 9.1e-2, 6.8e2, 9.5e4", "PBEsol": "8.4e-6, 2.8e-2, 2.9e2, 4.9e4", "RPBE": "2.4e-5, 6.5e-2, 5.3e2, 7.8e4", "fastest_over_slowest": "4.4, 3.3, 2.3, 1.9"}}, "routes_in_r²SCAN+rVV10": {"barrier for hopping, in the easiest direction": "Routes of this height span the whole plane. On the corrected potential one of them has 4 moves, of 1.4, 1.4, 1.7 and 1.7 Å, and advances by (5.4, 0.0) Å."}, "sites_and_saddles_in_r²SCAN+rVV10": {"lowest site": {"place": "an hcp hollow (above an atom of the second layer)", "nearest_neighbours_A": "1 W at 2.35, 2 Ir at 2.50", "height_over_the_clean_slab's_outermost_atom_A": 1.82, "most_displaced_atom_of_the_slab": "W, by 0.16 Å", "adatom's_Bader_charge_e": -0.32, "adatom's_Hirshfeld_moment_muB": 0.0, "change_in_the_work_function_eV": -0.49, "atoms_around_the_adatom_A": "Ir 0.00 0.00 0.00; W 1.36 0.79 -1.74; Ir -0.09 -1.76 -1.77; Ir -1.57 0.80 -1.77; Ir -0.11 3.09 -1.83; Ir 2.62 -1.64 -1.83; Ir -2.84 -1.64 -1.82; Ir -0.07 -0.04 -3.97"}, "saddle of the hop": {"energy_over_the_lowest_site_eV": 1.0, "place": "0.2 Å from a bridge", "nearest_neighbours_A": "2 Ir at 2.41, 1 Ir at 2.84", "height_over_the_clean_slab's_outermost_atom_A": 1.93, "most_displaced_atom_of_the_slab": "Ir, by 0.12 Å", "adatom's_Bader_charge_e": -0.13, "adatom's_Hirshfeld_moment_muB": 1.25, "cell's_moment_muB": 1.77, "change_in_the_work_function_eV": -0.54, "adatom's_rough_share_of_the_motion_along_the_path": 0.91, "atoms_around_the_adatom_A": "Ir 0.00 0.00 0.00; Ir 0.89 -1.19 -1.90; Ir -0.59 1.37 -1.90; Ir -1.86 -1.08 -1.85; W 2.23 1.29 -1.92; W -0.51 -3.44 -1.96; W -3.24 1.28 -1.96"}, "other site 1": {"energy_over_the_lowest_site_eV": 0.055, "place": "an fcc hollow (above no atom of the second layer)", "nearest_neighbours_A": "1 W at 2.33, 2 Ir at 2.52", "height_over_the_clean_slab's_outermost_atom_A": 1.88, "most_displaced_atom_of_the_slab": "W, by 0.18 Å", "adatom's_Bader_charge_e": -0.34, "adatom's_Hirshfeld_moment_muB": 0.0, "change_in_the_work_function_eV": -0.52, "atoms_around_the_adatom_A": "Ir 0.00 0.00 0.00; W 1.31 -0.76 -1.77; Ir -1.62 -0.71 -1.79; Ir -0.19 1.76 -1.79; Ir -0.14 -3.08 -1.88; Ir 2.60 1.66 -1.88; Ir -2.88 1.66 -1.87"}}, "clean_surface": {"work_function_eV": {"r²SCAN+rVV10": 5.56, "PBEsol": 5.51, "RPBE": 5.26}, "top_layer's_d_band_centre_from_the_Fermi_level_eV": {"r²SCAN+rVV10": {"Ir": -2.29, "W": -0.55}}}, "free_atom": {"moment_muB": {"r²SCAN+rVV10": 3.0, "PBEsol": 3.0, "RPBE": 3.0}}, "notes_on_the_results": {"doubts": ["For the clean slab, the program warned in r²SCAN+rVV10 that it couldn't rule out a lower magnetic state.", "For the lowest site and other site 1, the program warned in r²SCAN+rVV10 that it couldn't confirm the electronic state as the lowest."]}, "run_times": ["r²SCAN+rVV10 relaxation of a bulk metal in the DFT code (1 atoms): 12 s on 8 vCPUs (AMD EPYC).", "r²SCAN+rVV10 relaxation of a clean slab (64 atoms): 1,839 s on 16 vCPUs (Intel Xeon).", "search for sites and paths on the learned potential PET-MAD-S v1.6.0 (65 atoms): 592 s on 8 vCPUs (AMD EPYC).", "r²SCAN+rVV10 single points that steer the search in the DFT code, 5 runs (65 atoms): 217 to 907 s each on 16 vCPUs (AMD EPYC, Intel Xeon).", "search for sites and paths on the learned potential PET-OMAD-S v1.0.0, corrected to the DFT points so far, 2 runs (65 atoms): 114 to 411 s each on 8 vCPUs (AMD EPYC, Intel Xeon).", "r²SCAN+rVV10 points that settle a minimum, and its search for lower states, in the DFT code, 2 runs (65 atoms): 1,765 to 1,962 s each on 16 vCPUs (AMD EPYC).", "r²SCAN+rVV10 points that settle a saddle, and its search for lower states, in the DFT code (65 atoms): 742 s on 16 vCPUs (AMD EPYC).", "r²SCAN+rVV10 single point of a clean slab, with the search for lower states, in the DFT code (64 atoms): 1,127 s on 16 vCPUs (AMD EPYC).", "r²SCAN+rVV10 states of a free atom in the DFT code (1 atoms): 242 s on 8 vCPUs (AMD EPYC).", "r²SCAN+rVV10 single points for the adatom's vibrations in the DFT code, 2 runs (65 atoms): 298 to 641 s each on 16 vCPUs (AMD EPYC, Intel Xeon).", "PBEsol relaxation of a bulk metal in the DFT code (1 atoms): 8 s on 8 vCPUs (AMD EPYC).", "PBEsol relaxation of a clean slab, 2 runs (64 atoms): 27 to 241 s each on 16 vCPUs (AMD EPYC, Intel Xeon).", "PBEsol single point of a clean slab, with the search for lower states, in the DFT code (64 atoms): 305 s on 16 vCPUs (AMD EPYC).", "PBEsol states of a free atom in the DFT code (1 atoms): 30 s on 8 vCPUs (AMD EPYC).", "PBEsol points that settle a minimum, and its search for lower states, in the DFT code, 2 runs (65 atoms): 278 to 356 s each on 16 vCPUs (AMD EPYC, Intel Xeon).", "PBEsol points that settle a saddle, and its search for lower states, in the DFT code (65 atoms): 425 s on 16 vCPUs (AMD EPYC).", "RPBE relaxation of a bulk metal in the DFT code (1 atoms): 9 s on 8 vCPUs (AMD EPYC).", "RPBE relaxation of a clean slab, 2 runs (64 atoms): 93 to 263 s each on 16 vCPUs (AMD EPYC, Intel Xeon).", "RPBE single point of a clean slab, with the search for lower states, in the DFT code (64 atoms): 293 s on 16 vCPUs (Intel Xeon).", "RPBE states of a free atom in the DFT code (1 atoms): 49 s on 8 vCPUs (AMD EPYC).", "RPBE points that settle a minimum, and its search for lower states, in the DFT code, 2 runs (65 atoms): 264 to 614 s each on 16 vCPUs (AMD EPYC, Intel Xeon).", "RPBE points that settle a saddle, and its search for lower states, in the DFT code (65 atoms): 517 s on 16 vCPUs (AMD EPYC)."]}